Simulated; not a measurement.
{"formula": "C14H4N2O8Zn2", "space_group": "P4_2/mnm", "property": "band gap under pressure", "method": {"name": "r²SCAN+rVV10, from cells of slightly less and more volume with the shape and atoms relaxed, at 0 K", "program": "dft", "known_error": "In our tests of r²SCAN on nine mostly stiff crystals without moments, the gap's dE/d ln V was on average 1.0 eV from the measured one and its dE/dP 7 meV per GPa, though a soft crystal's error per GPa can be many times that."}, "notes": ["The remaining notes are on the crystal's structure and ground state.", "The gap in r²SCAN+rVV10 is typically 20 to 30% too narrow, by our tests."], "caution": "Some of these results are doubtful; see the notes after them.", "structure": {"cell": {"a": 7.07, "c": 19.797}, "sites": [["Zn", "4e", 0, 0, 0.2222], ["C", "4e", 0, 0, 0.4626], ["C", "8j", 0.1152, 0.1152, 0.356], ["C", "8j", 0.1198, 0.1198, 0.4259], ["C", "8j", 0.2355, 0.2355, 0.3103], ["O", "8j", 0.2147, 0.2147, 0.2481], ["O", "8j", 0.3482, 0.3482, 0.3393], ["N", "4e", 0, 0, 0.3229], ["H", "8j", 0.2171, 0.2171, 0.4495]], "relaxed_in": "r²SCAN+rVV10", "starting_structure": "a measured one from the Crystallography Open Database"}, "values": {"gap_slope_with_pressure_meV_per_GPa": null, "gap_slope_with_log_volume_eV": null, "least_direct_gap_slope_with_log_volume_eV": 0.9, "hydrostatic_bulk_modulus_GPa": 31.5}, "ground_state": {"method": "r²SCAN+rVV10", "program": "dft", "energy_above_hull_meV_per_atom": 201, "band_gap_eV": 2.75, "magnetic_order": "none"}, "notes_on_the_results": {"notes": ["With 2% less and more volume (steps of 0.02 in ln V), and the shape and atoms relaxed, the pressure changes by +0.64 and −0.62 GPa, which is a bulk modulus of 31.5 GPa. Each 1% of volume changes a by 0.50% and c by 0.00%.", "The r²SCAN+rVV10 gap changes by −22 meV when squeezed and by +12 meV when stretched. Those make no single slope. The squeezed side alone gives a dE/d ln V of 1.12 eV and the stretched side 0.62, and neither counts as a result.", "The least direct gap changes by −21 meV when squeezed and by +15 meV when stretched, so its dE/d ln V is 0.90 eV and its dE/dP is −28.5 meV per GPa.", "Its elastic constants didn't settle whether the structure is mechanically stable, and these results are for it with its symmetry kept.", "A slope of under 1 eV in the volume is within the method's error, so even its sign is unsure."]}, "run_times": {"this_property": ["r²SCAN+rVV10 relaxation in a fixed cell, 5 runs (60 atoms, 50 k-points): from 24 s (1 step) to 51 s (6 steps) on 16 vCPUs (AMD EPYC), summing to 3.1 min.", "r²SCAN+rVV10 single point with band energies, 3 runs (60 atoms, 16 k-points): from 18 s (bands at 15 k-points) to 21 s (bands at 23 k-points) on 16 vCPUs (AMD EPYC), summing to 59 s.", "Together these used 65 vCPU-minutes."]}}